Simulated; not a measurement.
{"formula": "Na3PbIn3I8", "space_group": "R-3m", "property": "electric field gradients and quadrupole couplings", "method": {"name": "r²SCAN+rVV10", "program": "dft", "known_error": "In our tests on 74 crystals, 83 quadrupole couplings of various elements lay typically 10% from the measured ones, and within 25% four times in five, though small ones can be far off."}, "notes": ["The gradients are for atoms at rest. Vzz is the tensor's principal value of largest size. A coupling is the size of eQVzz/h, for the isotope's tabulated quadrupole moment Q (Stone, IAEA, INDC(NDS)-0833, 2021). A site's number counts its element's sites in the structure's order.", "Spin–orbit coupling is left out, which can move the gradients at and beside Pb, In and I. In our tests it moved some heavy elements' by next to nothing, and Bi's in Bi₂Se₃ by over half.", "We haven't compared a gradient at Pb with measurement, so the known error doesn't cover it.", "The remaining notes are on the crystal's structure and ground state.", "Without spin–orbit coupling, the gap in r²SCAN+rVV10 of a halide of Tl or Pb is typically about 10% too narrow.", "With spin–orbit coupling a gap in r²SCAN+rVV10 is usually too narrow, so it needn't be nearer the real one than the gap without."], "values": {"sites": {"Na": {"Vzz_1e21_V_per_m2": 0.041, "asymmetry": 0.74, "isotope": "23Na", "quadrupole_coupling_size_MHz": 0.103, "highest_NQR_line_MHz": 0.056}, "Pb": {"Vzz_1e21_V_per_m2": 0.71, "asymmetry": 0.0}, "In": {"Vzz_1e21_V_per_m2": -1.28, "asymmetry": 0.16, "isotope": "115In", "quadrupole_coupling_size_MHz": 23.9, "highest_NQR_line_MHz": 3.98}, "I1": {"Vzz_1e21_V_per_m2": 3.25, "asymmetry": 0.0, "Vzz_axis": "along c", "isotope": "127I", "quadrupole_coupling_size_MHz": 54.1, "highest_NQR_line_MHz": 16.2}, "I2": {"Vzz_1e21_V_per_m2": 7.0, "asymmetry": 0.48, "Vzz_axis": "towards a neighbouring Pb", "isotope": "127I", "quadrupole_coupling_size_MHz": 116, "highest_NQR_line_MHz": 33.5}}}, "structure": {"cell": {"a": 9.22, "c": 23.872}, "sites": [["Na", "9d", 0.5, 0, 0.5], ["Pb", "3b", 0, 0, 0.5], ["In", "9e", 0.5, 0, 0], ["I", "6c", 0, 0, 0.2413], ["I", "18h", 0.1692, 0.8308, 0.5758]], "relaxed_in": "r²SCAN+rVV10", "starting_structure": "a calculated one from the Alexandria database"}, "ground_state": {"method": "r²SCAN+rVV10", "program": "dft", "energy_above_hull_meV_per_atom": 39, "magnetic_order": "none"}, "notes_on_the_results": {"notes": ["By Löwdin's projections, I1's p orbital along the axis of Vzz holds 1.80 electrons, and the two across it 1.83 each on average; I2's p orbital along the axis of Vzz holds 1.76 electrons, and the two across it 1.82 each on average. These counts move charge from anions to cations, so they compare only between sites with like neighbours, and to about 0.03 electron. In our tests an imbalance of under 0.2 electron followed the gradient poorly."]}, "run_times": {"this_property": ["r²SCAN+rVV10 single point with electric field gradients (15 atoms, 4×4×4 k-mesh): 26 s on 4 vCPUs (Intel Xeon).", "r²SCAN+rVV10 single point (15 atoms, 4×4×4 k-mesh): 45 s on 4 vCPUs (Intel Xeon).", "Together these used 4.7 vCPU-minutes."]}}